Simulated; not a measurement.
{"formula": "Na2AgPdBr6", "space_group": "P1", "property": "relaxed structure and formation energy", "method": {"name": "r²SCAN+rVV10", "program": "our DFT code"}, "notes": ["A learned potential took the relaxation's first steps, and DFT finished it. No distortion of lower symmetry was looked for, except any that an order of spins or orbitals brings, so the crystal may be unstable against one.", "The hull is built from a list of measured and predicted phases of these elements, in the same method. Most of those were relaxed by a learned potential and then loosely by DFT, which in a few left the potential's cell as it was.", "In our tests the cohesive energies of 22 transition metals missed by 0.4 eV per atom on average, and a compound carries its elements' errors in proportion.", "The states at the Fermi level are averaged over about 0.1 eV.", "A label such as Na1 counts that element's sites, in the structure's order.", "The formation energy is relative to bcc Na, fcc Ag, fcc Pd (ferromagnetic in r²SCAN+rVV10, unlike the real metal; the moments lower that metal by about 10 meV per Pd atom) and solid Br₂.", "Our list of phases has no other structure of this formula, so none was compared.", "Without a U, r²SCAN+rVV10 can turn an insulating oxide or halide with moments into a metal.", "r²SCAN+rVV10 can give a metal moments that are too large, or that the real one lacks, and can choose the wrong order."], "caution": "Some of these results are doubtful; see the notes after them.", "structure": {"cell": {"a": 7.028, "b": 7.064, "c": 7.304, "alpha": 61.89, "beta": 61.54, "gamma": 60.67}, "sites": [["Na", "1a", 0, 0, 0], ["Na", "1a", 0.4884, 0.4923, 0.5205], ["Ag", "1a", 0.1965, 0.1955, 0.4067], ["Pd", "1a", 0.6926, 0.6928, 0.9159], ["Br", "1a", 0.0425, 0.8222, 0.6777], ["Br", "1a", 0.3383, 0.5707, 0.1598], ["Br", "1a", 0.4474, 0.0485, 0.6705], ["Br", "1a", 0.5705, 0.9217, 0.1637], ["Br", "1a", 0.8216, 0.4512, 0.6778], ["Br", "1a", 0.9259, 0.3349, 0.1695]], "relaxed_in": "r²SCAN+rVV10", "before_relaxation": {"source": "a calculated one from the Alexandria database", "space_group": "P1", "cell": {"a": 7.146, "b": 7.203, "c": 7.394, "alpha": 62.58, "beta": 62.12, "gamma": 61.25}, "sites": [["Na", "1a", 0, 0, 0], ["Na", "1a", 0.4823, 0.4914, 0.5215], ["Ag", "1a", 0.1969, 0.1951, 0.4002], ["Pd", "1a", 0.6916, 0.6925, 0.9115], ["Br", "1a", 0.0305, 0.8249, 0.678], ["Br", "1a", 0.3473, 0.569, 0.1496], ["Br", "1a", 0.4415, 0.0461, 0.6608], ["Br", "1a", 0.5696, 0.9168, 0.1571], ["Br", "1a", 0.8219, 0.4518, 0.6787], ["Br", "1a", 0.9251, 0.3381, 0.1724]]}}, "values": {"formation_energy_eV_per_atom": -0.916, "energy_above_hull_meV_per_atom": 35, "cohesive_energy_eV_per_atom": 2.79, "band_gap_eV": 0.0, "states_at_fermi_level_per_eV_per_atom": 0.16, "unenhanced_sommerfeld_coefficient_mJ_per_K2_per_mol_of_atoms": 0.38, "density_g_per_cm3": 4.65, "volume_Å3_per_atom": 26.43, "magnetic_order": "ferromagnetic", "kind_of_order_is_decided_in_this_method": false, "net_moment_μB_per_formula_unit": 1.0, "dimensions_of_bonding": 3, "is_polar": true, "nearest_neighbours_Å": {"Pd–Br": 2.56, "Ag–Br": 2.7, "Na–Br": 2.89}, "neighbours": {"Na1 and Na2": "6 Br at 2.89 to 3.03 Å [NaBr₆ octahedron, angles 73 to 110°]", "Ag": "6 Br at 2.70 to 2.81 Å [AgBr₆ octahedron, angles 88 to 94°]", "Pd": "6 Br (4 at 2.56, 1 at 2.63 and 1 at 2.64 Å) [PdBr₆ octahedron]", "Br1, Br2, Br3, Br4, Br5 and Br6": "1 Pd at 2.56 to 2.64 Å, 1 Ag at 2.70 to 2.81 Å and 2 Na at 2.89 to 3.03 Å"}, "shortest_distances_of_other_pairs_Å": {"Na–Ag": 3.62, "Na–Pd": 3.69}, "lowest_mixture_of_other_formulas": [{"formula": "NaBr", "space_group": "Fm-3m", "share_of_atoms": 0.4, "formation_energy_eV_per_atom": -1.8, "structure_is_from": "the Materials Project"}, {"formula": "Pd3Br8", "space_group": "P4_32_12", "share_of_atoms": 0.314, "formation_energy_eV_per_atom": -0.371, "structure_is_by_analogy": true}, {"formula": "Ag5Br6", "space_group": "C2/m", "share_of_atoms": 0.157, "formation_energy_eV_per_atom": -0.418, "structure_is_from": "Alexandria"}, {"formula": "Ag2PdBr6", "space_group": "R-3", "share_of_atoms": 0.129, "formation_energy_eV_per_atom": -0.377, "structure_is_from": "our own calculations"}], "energy_above_that_mixture_meV_per_atom": 35}, "repeats": [{"of": "relaxation and ground state", "report": ["VASP relaxed Na₂AgPdBr₆ again in r²SCAN+rVV10, from our DFT code's structure but with its own starting spins, with VASP's own PAW files and energies of the elements. Our DFT code's values are in brackets.", "It has space group P1, with a = 7.018 Å (7.028 Å), b = 7.059 Å (7.064 Å), c = 7.302 Å (7.304 Å), α = 61.91° (61.89°), β = 61.65° (61.54°), γ = 60.66° (60.67°), and no atom shifted by more than 0.012 Å within the cell.", "Formation energy: −0.922 eV per atom (−0.916).", "Volume: 26.38 Å³ per atom (26.43).", "Gap: 0.00 eV (0.00).", "Net moment: 1.00 μB per formula unit (1.00).", "Largest site moment: 0.60 μB (0.59).", "Magnetism: undecided, since the lowest states are too close to rank with confidence. One has opposed spins and no net moment, and the results here are for another, which is ferromagnetic, with a net moment of 1.00 μB per formula unit (μ₀M = 0.044 T). The moments within atomic spheres, whose radii are about 0.4 of each atom's shortest bond and so grow with it, are Pd 0.60, Br5 0.04, Br4 0.04, Br1 0.04, Br6 0.07, Br3 0.06, Br2 0.04 μB.", "This is the lowest state found from 13 collinear starts. On the structure relaxed from parallel spins, rougher runs with fewer k-points give the states these energies in meV per Pd, by the share of Pd–Pd pairs that are opposed: parallel, 0; all at 7.02 Å, all at 7.06 Å and none at 7.31 Å, +19.8; half at 7.02 Å, half at 7.06 Å and half at 7.31 Å (0.4 μB on Pd), +23; none at 7.02 Å, all at 7.06 Å and all at 7.31 Å, +24. With each relaxed and with the full k-points, the best other state lies 3.0 meV per Pd higher. The list leaves out further states, from +28 up."], "run_times": {"this_calculation": ["The learned potential PET-OMat, finite-difference Hessian to precondition DFT's relaxation, 6 runs: from 12 s (10 atoms) to 20 s (40 atoms) on 4 vCPUs, summing to 85 s."]}}], "notes_on_the_results": {"notes": ["Through its 6 Br, Na1 shares a face with 1 Ag, edges with 3 Pd, and corners with 6 Na (Na–Br–Na 116 to 122°) and 3 Ag. Through its 6 Br, Na2 shares a face with 1 Pd, edges with 3 Ag, and corners with 6 Na (Na–Br–Na 116 to 122°) and 3 Pd. Through its 6 Br, Ag shares a face with 1 Na, edges with 3 Na, and corners with 3 Na and 6 Pd. Through its 6 Br, Pd shares a face with 1 Na, edges with 3 Na, and corners with 3 Na and 6 Ag.", "The magnetic order is undecided, since the lowest states are too close to rank with confidence.", "Its electrons could fill whole bands, but these overlap the next by at least 0.70 eV."], "on_the_method": {"known_error": "On compounds with a large volume per atom in our tests, it missed measured formation enthalpies by 0.06 eV per atom and volumes by 1.7% on average. Its competing phases and elements may have used any of our builds. Put on one zero, their energies agreed within 0.13 meV per atom in nine of ten, but about one magnetic run in fifty ended in another state."}}, "run_times": {"relaxation_and_ground_state": ["The learned potential PET-MAD, first guess at the structure, which DFT may not use (10 atoms): 11 s on 4 vCPUs (Intel Xeon).", "Our DFT code, r²SCAN+rVV10 single point, 31 runs: from 4 s (10 atoms, 5×5×5 k-mesh, light settings) to 2.5 min (20 atoms, 192 k-points, spin-polarised) on 16 vCPUs, summing to 18 min.", "Our DFT code, r²SCAN+rVV10 relaxation, 8 runs: from 31 s (20 atoms, 72 k-points, spin-polarised, 6 steps) to 2.5 min (10 atoms, 480 k-points, spin-polarised, 4 steps) on 16 vCPUs, summing to 11 min.", "Our DFT code, r²SCAN+rVV10 single point with band energies, 4 runs (10 atoms, 480 k-points, spin-polarised): from 70 s (bands at 105 k-points) to 2.2 min (bands at 454 k-points) on 16 vCPUs (Intel Xeon), summing to 6.0 min.", "Together these used 9.3 vCPU-hours."]}}